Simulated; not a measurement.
{"formula": "ZrF4", "space_group": "P2_1/c", "property": "surface energy and band edges", "of": {"face": "(0 0 1)", "termination": "F, with F at 0.53 Å and Zr at 1.67 Å beneath it as cut"}, "method": {"name": "r²SCAN on a slab, with HSE06 for the band edges that are marked so", "program": "dft", "known_error": "In our tests on ten faces, ionisation energies were on average 0.4 eV off in HSE06 and 0.8 in r²SCAN, and up to 1.1 and 1.7 too low (MgO), and seven faces' affinities 0.3 and 0.4 eV off on average, and up to 0.9 and 1.2; the surface energy is untested."}, "notes": ["The band edges are the crystal's own, and leave out the face's states in the gap.", "The cut isn't flat, but goes round some atoms.", "The cut breaks 12.8 Zr–F (2.14 to 2.21 Å) bonds per nm², for the two new faces together.", "The slab is bare and stoichiometric. A learned potential (PET-OMat) chose its cut and starting positions, from which r²SCAN relaxed it, with its middle held. A reconstruction may have been missed.", "The remaining notes are on the crystal's structure and ground state.", "The measured crystal that matches it was made under high pressure, and may be only metastable at normal pressure.", "The gap of a halide in r²SCAN is typically 25 to 35% too narrow, by our tests."], "caution": "Some of these results are doubtful; see the notes after them.", "structure": {"cell": {"a": 5.589, "b": 5.602, "c": 7.98, "beta": 105.91}, "sites": [["Zr", "4e", 0.2117, 0.1666, 0.1698], ["F", "4e", 0.0053, 0.0399, 0.7086], ["F", "4e", 0.1414, 0.6578, 0.5213], ["F", "4e", 0.3131, 0.2405, 0.4522], ["F", "4e", 0.4827, 0.0423, 0.7348]], "relaxed_in": "r²SCAN", "starting_structure": "a measured one from the Crystallography Open Database", "slab": {"atoms": 120, "thickness_A": 23.0, "surface_cell": {"a": 7.91, "b": 7.91, "gamma": 89.9}}}, "values": {"surface_energy_J_per_m2": 0.53, "ionisation_energy_eV": 11.58, "electron_affinity_eV": 5.27, "ionisation_energy_hse06_eV": 12.82, "electron_affinity_hse06_eV": 4.98, "gap_at_face_eV": 5.36, "filled_surface_states_above_valence_top_eV": 0.94, "tensile_surface_stress_averaged_over_directions_N_per_m": 1.3, "outer_atoms_move_out_from_slab_middle_A": {"F": {"least": -0.39, "greatest": 0.04}}}, "ground_state": {"method": "r²SCAN", "program": "dft", "energy_above_hull_meV_per_atom": 0, "magnetic_order": "none"}, "notes_on_the_results": {"notes": ["Relaxing doubles the face's cell.", "It moves F atoms by up to 1.9 Å, so the values are of a face that has rearranged, and may no longer end as it was cut.", "The gap is wider than any in our tests, so the band edges may be off by more than in those."]}, "run_times": {"this_property": ["The learned potential PET-OMat, first guess at the structure, which DFT may not use (20 atoms): 10 s on 4 vCPUs (AMD EPYC).", "The learned potential PET-OMat, screening and relaxations of candidate slabs, 3 runs (at most 128 atoms): from 2.1 min (1 face) to 7.6 min (13 faces) on 16 vCPUs, summing to 12 min.", "r²SCAN relaxation in a fixed cell, 6 runs (9 k-points, cell with vacuum): from 25 s (60 atoms, 7 steps) to 80 s (120 atoms, 4 steps) on 16 vCPUs (Intel Xeon), summing to 5.0 min.", "r²SCAN single point, 9 runs: from 8 s (40 atoms, 12 k-points, cell with vacuum) to 79 s (120 atoms, 9 k-points, cell with vacuum) on 16 vCPUs, summing to 4.0 min.", "r²SCAN single point, 3 runs: from 19 s (20 atoms, 60 k-points) to 35 s (40 atoms, 6 k-points, cell with vacuum) on 4 vCPUs (Intel Xeon), summing to 74 s.", "r²SCAN single point with band energies, 3 runs (cell with vacuum): from 41 s (60 atoms, 12 k-points, bands at 29 k-points) to 2.3 min (120 atoms, 9 k-points, bands at 20 k-points) on 16 vCPUs (Intel Xeon), summing to 4.4 min.", "r²SCAN single point with band energies, 2 runs (20 atoms, bands at 1 k-point): 8 s (24 k-points) and 12 s (30 k-points) on 4 vCPUs (Intel Xeon).", "HSE06 single point with band energies (20 atoms, 24 k-points, bands at 4 k-points): 21 s on 16 vCPUs (Intel Xeon).", "HSE06 single point, 3 runs (cell with vacuum): from 53 s (40 atoms, 6 k-points) to 2.9 min (80 atoms, 4 k-points) on 16 vCPUs, summing to 6.4 min.", "Together these used 8.7 vCPU-hours.", "These runs were for 3 cuts of its faces together."]}}